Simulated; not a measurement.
{"step": "C–H → bare C + H in a nearby bond, in a cell of charge +1", "site": "a dangling bond on C, backed by three Si", "place": "0.7 Å into the 4H-SiC from interface 2, the C face, (000-1), of 4H-SiC under SiO₂", "stack": "SiO₂ on the polar faces of 4H-SiC (model 3)", "series": ["H that leaves one passivated site, to end in a nearby bond (at H187, a dangling bond on C, backed by three Si) in a stack of SiO₂ on the polar faces of 4H-SiC (model 3), by the charge", "the step X–H → bare X + H in a nearby bond, in a cell of charge +1 (X is the site's own atom), at the dangling bonds in a stack of SiO₂ on the polar faces of 4H-SiC (model 3)"], "model": "The clean cell has 280 atoms and is 11.1 × 11.1 Å in the plane. It repeats 15 Å of 4H-SiC and 12 Å of amorphous SiO₂, with no vacuum. In the plane the 4H-SiC has r²SCAN's lattice constant (a = 3.078 Å). The film is one small, fully bonded network of about 2.2 g/cm³, which stands in for the glass. Interface 1 has 11 Si–O bonds to the film, with one C adatom on a hollow between three Si (the H3 site). Interface 2 has six C–Si and three C–O bonds to the film. The cell is one of 48 networks that were annealed by switching bonds under a model of springs, with eight H atoms on chosen sorts of site. The learned potential PET-MAD relaxed the lowest, and r²SCAN chose among eight for a low energy, a clean gap, a small field in the channel and a usual density. The cell was aged until 47 anneals and pushes with PET-MAD proposed nothing that r²SCAN put 0.01 eV lower. r²SCAN then relaxed its atoms and its period. A real interface has many local structures, and this is only one.", "method": "Plane-wave PAW DFT in our DFT code, with waves that fade out about a cutoff of 510 eV and end at 561, the one k-point (¼, ¼, ¼) and 0.01 eV of Gaussian smearing. A model of springs sketched routes for this step, with its possible partners and the sides from which they meet. A learned potential followed those, and proposed 4 routes. The meta-GGA r²SCAN took a single point at each one's top, and relaxed the ends of each, with all atoms free in a fixed lattice. It ran a climbing-image nudged elastic band of five inner images on 3 of them, and the one with about the lowest top is given, with a preference for the named bonds and for low ends. The screened hybrid HSE06 then relaxed that route's ends and band again. The values in the double range-separated hybrid HISS are single points on HSE06's structures. A charge's periodic images are removed by this study's own solution of Komsa and Pasquarello's model for layered dielectrics. A band edge is the bulk's in the same functional, lined up by the potential in its layer. Every functional's start, top and end were solved with a search for lower electronic states. This is one step at one site of one model, and another mechanism can be lower. The energies have no vibrations, tunnelling or temperature.", "known_errors": "Against 10 measured activation energies of H₂'s reaction with dangling bonds and of the H's loss, with zero-point terms, HSE06 was 0.35 eV off on average (16% of their size). That missed our marks, but beat predicting no change between like cases. The others' mean misses were: HISS 0.36 eV (17%), r²SCAN 0.39 eV (18%). At the Si and Ge of a channel, its barriers counted from H₂ in the gas were on average 0.33 eV too low (21%), and its energies to free an H atom 0.48 eV too high (18%). Some of the measured barriers count from H₂ dissolved in the oxide, which could move that first error by 0.1 eV (6%) either way. Those are all in Si, SiGe, SiC or SiO₂, and no other material's, passivant's or step's energy was checked. This stack's HSE06 barrier for holes from 4H-SiC into amorphous SiO₂, at its (0001) face, is 0.30 eV (11%) under the median of 4 laboratories' measurements, which span 1.1 eV. This stack's HSE06 barrier for electrons from the valence edge of 4H-SiC into amorphous SiO₂, at its (0001) face, is 1.05 eV (18%) under one laboratory's measurement. In 162 cases drawn at random, a wider search from another seed found a top over 0.1 eV lower in r²SCAN for 11, by up to 1.05 eV (65% of its barrier). In 124 cases, VASP's r²SCAN barrier on the same structures differed by 0.01 eV on average (0.9%).", "notes": ["In HSE06 and r²SCAN H281 ends on C3 alone, and not midway in a bond.", "In r²SCAN another route's end, with the products placed otherwise, lies 0.27 eV under this one's, so the barrier from there is that much higher.", "In r²SCAN the start has a hole in the stack's own bands, or on atoms further from the site. Its energy then may depend on this thin cell, so no barrier or reaction energy uses it."], "conventions": "The reaction energy is the end's less the start's. Each is this route's own local minimum, with the reactants or the products side by side, and their lowest form can lie well under it. Atoms keep their numbers in the clean stack, but for added ones and the site's own H, which follow those, and z runs across the layers. Each near atom is given in one periodic image, so a bond may cross the cell's edge. An IAO charge is an atom's charge in our DFT code's intrinsic atomic orbitals. This thin cell's gap is wider than the bulk's, so it can hold a carrier on atoms that it would leave in a thick layer.", "bonds_in_HSE06": {"broken": ["C3–Si18", "C13–H281"], "formed": ["C3–H281"]}, "barrier_eV": {"HSE06": 3.17, "HISS": 3.12}, "reverse_barrier_eV": {"HSE06": 0.78, "HISS": 0.93, "r²SCAN": 0.74}, "reaction_energy_eV": {"HSE06": 2.39, "HISS": 2.19}, "eV over the neutral passivated site alone and a hole at the valence edge of 4H-SiC": {"start": {"HSE06": 0.06, "HISS": 0.05}, "top": {"HSE06": 3.23, "HISS": 3.17, "r²SCAN": 3.49}, "end": {"HSE06": 2.45, "HISS": 2.24, "r²SCAN": 2.75}}, "agreement_of_the_functionals": {"spread_of_the_barrier": "0.05 eV, or 2% of HSE06's barrier", "all_give_the_reaction_energy_one_sign": true}, "paths": {"HSE06": {"distance_along_it_angstrom": [0.0, 0.93, 1.83, 2.51, 3.18, 3.97, 4.68], "uncorrected_energy_eV": [0.0, 0.95, 3.18, 2.6, 2.5, 2.45, 2.39], "lengths_angstrom": {"C3–Si17": [1.87, 1.88, 1.94, 2.06, 2.24, 2.1, 1.92], "C3–Si18": [1.89, 1.89, 1.91, 1.93, 1.9, 2.0, 2.27], "C3–H281": [3.22, 2.41, 1.47, 1.12, 1.12, 1.12, 1.11], "C13–H281": [1.1, 1.1, 1.53, 2.16, 2.41, 2.91, 3.32], "Si17–H281": [2.43, 2.0, 1.65, 1.84, 1.84, 1.96, 2.28]}}, "r²SCAN": {"distance_along_it_angstrom": [0.0, 0.95, 1.8, 2.46, 3.2, 3.81, 4.54], "uncorrected_energy_eV": [0.0, 0.97, 3.35, 2.82, 2.69, 2.67, 2.61], "lengths_angstrom": {"C3–Si17": [1.87, 1.88, 1.95, 2.09, 2.28, 2.13, 1.92], "C3–Si18": [1.88, 1.88, 1.91, 1.92, 1.91, 1.98, 2.26], "C3–H281": [3.22, 2.38, 1.48, 1.12, 1.12, 1.12, 1.11], "C13–H281": [1.1, 1.1, 1.55, 2.16, 2.5, 2.88, 3.32], "Si17–H281": [2.43, 1.99, 1.65, 1.81, 1.85, 1.93, 2.27]}}}, "hydrogen's_vibrations_in_r²SCAN": {"moving_atoms_with_all_others_held": ["H281"], "harmonic_modes_per_cm": {"start": [906, 917, 2903], "top": ["1453i", 846, 1636], "end": [827, 998, 2762]}, "zero_point_energy_to_add_eV": {"barrier": {"H": -0.139, "D": -0.098}, "reverse_barrier": {"H": -0.131, "D": -0.092}, "reaction_energy": {"H": -0.009, "D": -0.006}}}, "rates": {"about": "Estimates as (kT/h) exp(−barrier/kT), with any zero-point term above, and with no entropy or tunnelling. They are for atoms that already lie as at that end, so the supply of a reactant isn't in them. A barrier under 0.15 eV has none, nor has a path with no top between its ends, or an end that is held or that lies over a dip. The isotope ratio is from the harmonic partition functions of the modes above. An error of 0.1 eV is a factor of 18 at 125 °C, and of 6 at 400 °C.", "forward at 125 °C": {"log10_per_second": {"HSE06": -25.4, "HISS": -24.8}, "spread_in_decades": 0.6, "rate_over_that_with_D_for_every_moving_H": 3.4}, "forward at 400 °C": {"log10_per_second": {"HSE06": -9.5, "HISS": -9.2}, "spread_in_decades": 0.3, "rate_over_that_with_D_for_every_moving_H": 2.2}, "reverse at 125 °C": {"log10_per_second": {"HSE06": 4.7, "HISS": 2.8, "r²SCAN": 5.2}, "spread_in_decades": 2.4, "rate_over_that_with_D_for_every_moving_H": 3.2}, "reverse at 400 °C": {"log10_per_second": {"HSE06": 8.3, "HISS": 7.2, "r²SCAN": 8.6}, "spread_in_decades": 1.4, "rate_over_that_with_D_for_every_moving_H": 2.1}}, "electrons_in_HSE06": {"gap of 4H-SiC, eV": 3.13, "start": {"iao_charges": {"H281": 0.21, "C13": -0.99, "C3": -0.98, "Si17": 1.08}, "hirshfeld_spins": {"C11": 0.15, "C2": 0.15, "O255": 0.13, "O235": 0.12}, "localised orbitals over the valence edge of 4H-SiC": [{"eV": 0.12, "spin": "down", "filling": 0.0, "largest_shares": {"C11": 0.15, "C2": 0.14, "O255": 0.12, "O235": 0.11}}]}, "top": {"iao_charges": {"H281": 0.3, "C13": -0.81, "C3": -0.98, "Si17": 1.12}, "hirshfeld_spins": {"C13": 0.56}, "localised orbitals over the valence edge of 4H-SiC": [{"eV": 0.86, "spin": "down", "filling": 0.0, "largest_shares": {"C13": 0.48, "H281": 0.09}}]}, "end": {"iao_charges": {"H281": 0.27, "C13": -0.82, "C3": -0.95, "Si17": 1.07}, "hirshfeld_spins": {"C13": 0.61}, "localised orbitals over the valence edge of 4H-SiC": [{"eV": 1.61, "spin": "down", "filling": 0.0, "largest_shares": {"C13": 0.56}}]}}, "ends_in_HSE06": {"start": [{"atom": "H281", "bonds_angstrom": {"C13": 1.098}}, {"atom": "C13", "bonds_angstrom": {"H281": 1.098, "Si17": 1.853, "Si24": 1.867, "Si25": 1.887}, "bond_angles_degrees": [108.0, 108.4, 109.3, 109.3, 109.4, 112.2]}, {"atom": "C3", "bonds_angstrom": {"H189": 1.098, "Si20": 1.866, "Si17": 1.871, "Si18": 1.888}, "bond_angles_degrees": [107.8, 108.0, 108.9, 109.4, 109.6, 113.1]}, {"atom": "Si17", "bonds_angstrom": {"C13": 1.853, "C32": 1.867, "C3": 1.871, "C2": 1.972}, "bond_angles_degrees": [106.7, 108.0, 109.3, 110.6, 111.0, 111.2]}], "end": [{"atom": "H281", "bonds_angstrom": {"C3": 1.11}}, {"atom": "C13", "bonds_angstrom": {"Si17": 1.822, "Si25": 1.84, "Si24": 1.841}, "bond_angles_degrees": [111.0, 115.2, 117.6]}, {"atom": "C3", "bonds_angstrom": {"H281": 1.11, "H189": 1.111, "Si20": 1.915, "Si17": 1.915}, "bond_angles_degrees": [88.4, 94.1, 99.9, 113.1, 122.2, 123.2]}, {"atom": "Si17", "bonds_angstrom": {"C13": 1.822, "C32": 1.878, "C2": 1.882, "C3": 1.915}, "bond_angles_degrees": [105.2, 106.5, 108.9, 111.8, 111.9, 112.7]}]}, "near_atoms_in_HSE06_angstrom": {"start": {"H281": [-0.83, -1.27, -0.81], "C3": [1.27, 0.9, 0.3], "C13": [-0.86, -1.3, 0.29], "Si17": [0.81, -0.8, 0.92], "H189": [1.21, 0.89, -0.8], "Si18": [-0.01, 2.14, 0.93], "Si25": [-2.15, -0.06, 0.88], "C14": [-1.7, 1.66, 0.34], "H188": [-1.67, 1.68, -0.75], "C2": [2.08, -2.16, 0.27], "C32": [0.85, -0.81, 2.79], "O235": [1.79, -2.5, -1.07], "Si24": [-1.24, -3.04, 0.85], "Si20": [2.97, 1.44, 0.83], "Si58": [-0.43, 0.43, 3.42], "C40": [-2.14, -0.07, 2.77], "C33": [0.01, 2.16, 2.8], "C9": [-3.86, -0.54, 0.23], "O220": [3.09, -0.26, -2.61], "C7": [4.23, 0.2, 0.16], "C39": [-1.27, -3.03, 2.76], "C35": [2.99, 1.43, 2.73], "Si48": [2.57, -0.3, 3.39], "Si46": [0.4, -2.51, 3.48], "Si16": [1.68, -3.77, 1.21], "C6": [-2.96, -3.52, 0.23], "Si199": [4.3, 0.37, -1.72], "O251": [-1.68, -3.63, -2.34]}, "top, those over 0.1 Å from the start": {"H281": [0.0, 0.0, 0.0], "C3": [1.17, 0.86, 0.24], "C13": [-0.82, -1.22, 0.43], "Si17": [0.95, -0.91, 1.0]}, "end, those over 0.1 Å from the start": {"H281": [1.72, 0.32, -0.82], "C3": [1.36, 0.8, 0.11], "C13": [-0.89, -1.3, 0.44], "H189": [0.68, 1.43, -0.51], "Si18": [-0.13, 2.27, 1.0]}}, "other_routes_in_r²SCAN": ["Its top lies 0.01 eV under the given one's.", "Its top lies 0.00 eV over the given one's."], "run_times": ["r²SCAN relaxation in our DFT code (280 atoms): 40 s on 16 vCPUs (AMD EPYC).", "r²SCAN single point with a search for lower states in our DFT code, 4 runs (280 atoms): 90 to 354 s each on 16 vCPUs (AMD EPYC, AMD EPYC 9755).", "sketches of the reaction's routes from a model of springs: 6 s on 2 vCPUs (Intel Xeon).", "searches for saddles and their ends with a learned potential, and not DFT (280 atoms): 21 s on one shared H100.", "r²SCAN single point in our DFT code, 4 runs (280 atoms): 75 to 286 s each on 16 vCPUs (AMD EPYC, Intel Xeon).", "r²SCAN relaxation of a reaction's end in our DFT code, 8 runs (280 atoms): 143 to 697 s each on 16 vCPUs (AMD EPYC, Intel Xeon).", "r²SCAN elastic band in our DFT code, 3 runs (280 atoms): 1,377 to 3,727 s each on 16 vCPUs (AMD EPYC, Intel Xeon).", "HSE06 relaxation in our DFT code (280 atoms): 263 s on 16 vCPUs (AMD EPYC).", "HSE06 single point with a search for lower states in our DFT code (280 atoms): 31 s on one H200.", "HSE06 relaxation of a reaction's end in our DFT code, 2 runs (280 atoms): 804 to 2,747 s each on 16 vCPUs (AMD EPYC, AMD EPYC 9755).", "HSE06 elastic band in our DFT code (280 atoms): 5,250 s on 32 vCPUs (AMD EPYC).", "HSE06 single point with a search for lower states in our DFT code, 3 runs (280 atoms): 40 to 46 s each on one H100.", "HISS single point with a search for lower states in our DFT code, 3 runs (280 atoms): 63 to 81 s each on one H100.", "HISS single point with a search for lower states in our DFT code (280 atoms): 70 s on one H200.", "r²SCAN displacements of hydrogen in our DFT code, 3 runs (280 atoms): 256 to 350 s each on 16 vCPUs (AMD EPYC, Intel Xeon)."]}